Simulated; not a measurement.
{"formula": "Tl2H2S", "space_group": "C2/m", "property": "spin–orbit splittings at the band edges", "method": {"name": "r²SCAN with spin–orbit coupling", "program": "dft", "known_error": "In our tests on 11 semiconductors with no atom heavier than tellurium, r²SCAN's split-off energies were typically 5% under the measured ones (in Carrier and Wei, arXiv:cond-mat/0403409), while its gaps are usually too narrow, and its spin splittings have had only one test against measurement (Sakano et al., arXiv:1205.3005)."}, "notes": ["The bands, and so the gap, were made self-consistent with spin–orbit coupling, with no atom moved.", "The crystal has an inversion, which with time reversal keeps every level twofold, so no band's spins are split.", "Coordinates of k are in the reciprocal axes of the conventional cell.", "The remaining notes are on the crystal's structure and ground state.", "The gap in r²SCAN+rVV10 is typically 20 to 30% too narrow, by our tests.", "With spin–orbit coupling a gap in r²SCAN+rVV10 is usually too narrow, so it needn't be nearer the real one than the gap without."], "values": {"r²SCAN_gap_without_the_coupling_eV": 1.34, "r²SCAN_gap_with_the_coupling_eV": 1.21, "valence_top_at": "zone-boundary point k = (0, 0, 0.5)", "conduction_bottom_at": "zone-boundary point k = (1, 0, −0.5)", "valence_spin_splitting_meV": 0, "valence_spin_splitting_coefficient_α_eV_Å": 0, "conduction_spin_splitting_meV": 0, "conduction_spin_splitting_coefficient_α_eV_Å": 0}, "structure": {"cell": {"a": 6.895, "b": 3.986, "c": 9.838, "beta": 101.73}, "sites": [["Tl", "4i", 0.2803, 0, 0.8186], ["H", "4i", 0.4741, 0, 0.5298], ["S", "2a", 0, 0, 0]], "relaxed_in": "r²SCAN+rVV10", "starting_structure": "a calculated one from the Alexandria database"}, "ground_state": {"method": "r²SCAN+rVV10", "program": "dft", "energy_above_hull_meV_per_atom": 49, "magnetic_order": "none"}, "notes_on_the_results": {"notes": ["Without the coupling, neither edge is a threefold level that lies clear of the other bands, so no split-off energy is given."]}, "run_times": {"this_property": ["r²SCAN single point, 2 runs (5 atoms): 3 s (72 k-points) and 5 s (288 k-points) on 4 vCPUs (AMD EPYC).", "r²SCAN single point with band energies, 2 runs (5 atoms, 72 k-points): 4 s (bands at 127 k-points) and 5 s (bands at 10 k-points) on 4 vCPUs.", "r²SCAN+SOC single point with band energies (5 atoms, 72 k-points, with a search for the band edges over many further k-points): 7 s on 16 vCPUs (Intel Xeon).", "Together these used 3.0 vCPU-minutes."]}}